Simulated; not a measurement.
{"formula": "HgZnS2", "space_group": "P-4m2", "property": "electronic permittivity and Born charges", "method": {"name": "HSE06 perturbation theory, with the ions held, on the structure from r²SCAN", "program": "dft", "known_error": "In our tests of HSE06 on 19 crystals without moments, the electronic permittivity was typically 2% from the measured one, and at worst 35% too low."}, "notes": ["The indices and the reflectance, at normal incidence, hold well below the gap and above the vibrations, and the polarisability is by Clausius and Mossotti's relation. A single permittivity is a mean over directions, and the single index and the reflectance follow from the mean electronic permittivity. The principal indices are listed lowest first, and the birefringence is their spread.", "Tensors have x along a and y in the plane of a and b, and a Born tensor is that of the atom at its site's listed position, with a row for each direction of the field.", "The structure's stability wasn't tested in HSE06.", "The values leave out spin–orbit coupling."], "caution": "Some of these results are doubtful; see the notes after them.", "structure": {"cell": {"a": 3.963, "c": 5.744}, "sites": [["Hg", "1a", 0, 0, 0], ["Zn", "1c", 0.5, 0.5, 0.5], ["S", "2g", 0, 0.5, 0.28]], "relaxed_in": "r²SCAN", "starting_structure": "a calculated one from the Open Quantum Materials Database"}, "values": {"electronic_permittivity": 6.31, "refractive_index": 2.51, "principal_refractive_indices": [2.506, 2.506, 2.527], "birefringence": 0.022, "reflectance_below_the_gap": 0.185, "electronic_polarisability_Å3_per_formula_unit": 13.8, "electronic_permittivity_tensor": [[6.28, 0, 0], [0, 6.28, 0], [0, 0, 6.39]], "born_charges_e": [{"site": "Hg", "mean": 2.6, "tensor": [[2.6, 0, 0], [0, 2.6, 0], [0, 0, 2.59]]}, {"site": "Zn", "mean": 2.11, "tensor": [[2.12, 0, 0], [0, 2.12, 0], [0, 0, 2.08]]}, {"site": "S", "mean": -2.35, "tensor": [[-2.28, 0, 0], [0, -2.44, 0], [0, 0, -2.34]]}]}, "ground_state": {"method": "r²SCAN", "program": "dft", "energy_above_hull_meV_per_atom": 34, "magnetic_order": "none"}, "notes_on_the_results": {"notes": ["Where the gap without exact exchange is narrow or closed, as it is here, HSE06's electronic permittivity can be far off.", "The remaining notes are on the crystal's structure and ground state.", "Learned potentials relaxed some other structures of this formula and put them higher, and DFT didn't calculate them, so one may still be lower.", "Without spin–orbit coupling, a narrow gap in r²SCAN of a compound of Sb, Te, Hg or Tl can be too wide as well as too narrow."]}, "run_times": {"this_property": ["HSE06 single point (4 atoms, 96 k-points): 9 s on 16 vCPUs (AMD EPYC).", "HSE06 DFPT permittivity and Born charges with their ground state (4 atoms, 96 k-points, 1,960-point k-mesh for the field's response in a reduced basis, 3,072-point k-mesh for the sum of the electric susceptibility, 3×3×3 k-mesh for the exact exchange in that response): 4.3 min on 16 vCPUs (AMD EPYC).", "Together these used 72 vCPU-minutes."]}}